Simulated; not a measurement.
{"formula": "Ca5Si2As2", "space_group": "Cmce", "property": "Bader charges", "method": {"name": "r²SCAN+rVV10, with Bader's analysis of the density", "program": "our DFT code", "known_error": "In our tests on over 100 crystals, our DFT code's and VASP's mean charges of an element differed by 0.01 e in the median, and by about 0.3 e at most, in perchlorates, where our DFT code's match a calculation with all the electrons."}, "notes": ["A Bader charge is not an oxidation state: in a salt it's usually smaller, and in an alloy it also counts how the atoms share the space.", "Our own script averages the atoms' charges, and gives any maximum of the density on a bond between two like atoms of a non-metal or metalloid to those atoms.", "The remaining notes are on the crystal's structure and ground state.", "r²SCAN+rVV10 can choose the wrong magnetic order, or give one to a crystal that really has none."], "caution": "The crystal's structure or ground state is in some doubt; see the notes after the results.", "structure": {"cell": {"a": 15.293, "b": 7.746, "c": 7.763}, "sites": [["Ca", "4a", 0, 0, 0], ["Ca", "16g", 0.1465, 0.1731, 0.3313], ["Si", "8f", 0, 0.1045, 0.6053], ["As", "8d", 0.1962, 0, 0]], "relaxed_in": "r²SCAN+rVV10", "starting_structure": "a calculated one from the Alexandria database"}, "values": {"mean_charges_e": {"Ca": 1.39, "Si": -1.44, "As": -2.02}, "mean_basin_volumes_Å3": {"Ca": 14.9, "Si": 36.2, "As": 41.5}}, "ground_state": {"method": "r²SCAN+rVV10", "program": "our DFT code", "energy_above_hull_meV_per_atom": 75, "magnetic_order": "antiferromagnetic"}, "notes_on_the_results": {"notes": ["The remaining notes are on the crystal's structure and ground state.", "In r²SCAN+rVV10, a gap as narrow as this crystal's is often half the real one, or less."]}, "run_times": {"this_property": ["Our DFT code, r²SCAN+rVV10 single point with Bader charges (36 atoms, 100 k-points, spin-polarised): 3.5 min on 16 vCPUs (Intel Xeon)."]}}